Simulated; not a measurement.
{"formula": "SrInF5", "space_group": "C2/c", "property": "orbital make-up of the electronic states", "method": {"name": "r²SCAN, with Löwdin's projections of the states", "program": "our DFT code", "known_error": "In our tests on 61 crystals, our DFT code and VASP agreed within 0.05 eV on a centre and 1 point on a share nine times in ten, but another choice of orbitals often changes a share by 10 to 60% of itself, and typically moves a centre by 0.1 eV, or by 0.3 for an early metal's d and 0.7 for a metal's p."}, "notes": ["Our DFT code projects the states on free atoms' orbitals, made orthogonal by Löwdin's method, and our own script averages over energy, so counts and shares are approximate.", "A shell's centre is the mean energy of the middle 80% of its filled states, over all its element's atoms, and its marks are the means around their 10% and 90% points. Its count includes its share of the bonds, so a formally empty shell has one too.", "What a shell has below the lowest energy that is counted, as in the 2s bands of N, O and F, is left out, so its count can be short.", "Energies are from the valence-band top, and states are counted down to −12 eV, or −17 for In 5s. A shell may have gaps between its marks, so its centre is a mean and needn't be a level. Weight in a distant band can pull a mark far out, and the centre too.", "The shares of the highest filled and the lowest empty state are means over any states that are degenerate with them. Those within 0.3 eV can differ, since a flatter band nearby can outweigh that state.", "The rest of the states lies in shells that aren't named, such as most elements' outer s, or in no orbital, as between the atoms. At the lowest empty state it is so large that the named shells are a poor description. Most metals' empty p shells aren't projected on, so their neighbours' counts and shares take in part of that weight.", "The empty d shell of Sr is projected on for the shares, and not for the counts.", "The d shell of Sr is wide enough to take in part of the neighbours' states, so its weight in the filled states can be too high.", "These states are calculated without spin–orbit coupling, which would split In 5p.", "The remaining notes are on the crystal's structure and ground state.", "The gap of a halide in r²SCAN is typically 25 to 35% too narrow, by our tests."], "structure": {"cell": {"a": 4.264, "b": 15.231, "c": 5.497, "beta": 92.7}, "sites": [["Sr", "4e", 0, 0.1726, 0.25], ["In", "4e", 0, 0.4244, 0.25], ["F", "4e", 0, 0.8763, 0.25], ["F", "8f", 0.0095, 0.3139, 0.0044], ["F", "8f", 0.2346, 0.4658, 0.5988]], "relaxed_in": "r²SCAN", "starting_structure": "a calculated one, made by putting other elements into a structure from the Materials Project or the Crystallography Open Database and relaxing it with the learned potential PET-OMat"}, "values": {"filled_shells": {"In 5s": {"electrons_per_atom": 0.4, "centre_eV": -4.2, "lower_mark_eV": -4.7, "upper_mark_eV": -3.3}, "In 5p": {"electrons_per_atom": 0.5, "centre_eV": -2.63, "lower_mark_eV": -3.2, "upper_mark_eV": -1.5}, "F 2p": {"electrons_per_atom": 5.7, "centre_eV": -1.39, "lower_mark_eV": -3.2, "upper_mark_eV": -0.3}}, "shares_within_0.3_eV_of_the_valence_band_top_percent": {"F 2p": 99, "the rest": 1}, "shares_within_0.3_eV_of_the_conduction_band_bottom_percent": {"In 5s": 48, "F 2p": 13, "In 5p": 1, "the rest": 37}, "shares_of_the_highest_filled_state_percent": {"F 2p": 99}, "shares_of_the_lowest_empty_state_percent": {"In 5s": 47, "F 2p": 11, "the rest": 42}}, "ground_state": {"method": "r²SCAN", "program": "our DFT code", "energy_above_hull_meV_per_atom": 0, "magnetic_order": "none"}, "run_times": {"this_property": ["Our DFT code, r²SCAN single point with density of states, 2 runs (14 atoms, 180 k-points, 1,960-point k-mesh for the density of states): 35 to 38 s each on 16 vCPUs (AMD EPYC).", "Of these, the runs added for the analysis of the shells (methods run: r²SCAN) used 9.3 vCPU-minutes.", "Of these, the runs added for the analysis of the band edges (methods run: r²SCAN) used 10 vCPU-minutes.", "A calculation may also rest on runs that weren't added for it."]}}